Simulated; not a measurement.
{"formula": "MgCdIn4S8", "space_group": "R3m", "property": "band gap", "method": {"name": "HSE06, without phonons or spin–orbit coupling, but for the values that name the coupling", "program": "dft", "known_error": "In our tests on 150 semiconductors to which it gave 1 to 4 eV, HSE06 missed the measured gap by 0.3 eV on average, and was up to about 1 eV too narrow in ionic ones."}, "notes": ["HSE06's band edges were sought on its k-mesh, at points where the ground state's bands lie at or near their edges, and where its own levels pointed to a narrower gap. So a place that symmetry doesn't fix is usually taken from those bands, and is only rough.", "Coordinates of k are in the reciprocal axes of the conventional cell."], "structure": {"cell": {"a": 7.692, "c": 18.664}, "sites": [["Mg", "3a", 0, 0, 0], ["Cd", "3a", 0, 0, 0.3787], ["In", "3a", 0, 0, 0.6176], ["In", "9b", 0.1711, 0.8289, 0.8295], ["S", "3a", 0, 0, 0.2412], ["S", "3a", 0, 0, 0.7536], ["S", "9b", 0.1528, 0.8472, 0.0829], ["S", "9b", 0.1797, 0.8203, 0.5783]], "relaxed_in": "r²SCAN", "starting_structure": "a calculated one from the Alexandria database"}, "values": {"band_gap_eV": 1.69, "gap_type": "indirect", "valence_top_at": "near k = (0.23, 0, 1.13)", "conduction_bottom_at": "Γ", "least_direct_gap_eV": 1.75, "least_direct_gap_at": "Γ", "band_gap_with_spin_orbit_eV": 1.69}, "ground_state": {"method": "r²SCAN", "program": "dft", "energy_above_hull_meV_per_atom": 10, "band_gap_eV": 1.25, "magnetic_order": "none"}, "notes_on_the_results": {"notes": ["Spin–orbit coupling doesn't change the gap in r²SCAN on this structure, and so is taken not to change HSE06's."]}, "run_times": {"this_property": ["HSE06 single point with band energies (14 atoms, 4×4×4 k-mesh, bands at 2 k-points): 33 s on 16 vCPUs (AMD EPYC).", "r²SCAN+SOC single point with band energies (14 atoms, 3×3×3 k-mesh, with a search for the band edges over many further k-points): 18 s on 16 vCPUs (AMD EPYC).", "Together these used 14 vCPU-minutes.", "Of these, the runs added for a study of the band edges with spin–orbit coupling (methods run: r²SCAN+SOC) used 4.8 vCPU-minutes.", "A calculation may also rest on runs that weren't added for it."]}}